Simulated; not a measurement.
{"formula": "Ag5AuF8", "space_group": "I-4", "property": "magnetic ground state among collinear orders", "method": {"name": "r²SCAN", "program": "dft", "known_error": "On insulators without a U in our tests, it told rightly whether a magnet has a net moment or is an antiferromagnet in 124 of 135, missed measured ordered moments by 0.4 μB on average, and gave an order to 9 of 22 that really have none. Its competing phases and elements may have used any of our builds. Put on one zero, their energies agreed within 0.13 meV per atom in nine of ten, but about one magnetic run in fifty ended in another state."}, "notes": ["The values leave out spin–orbit coupling.", "r²SCAN puts Cu's and Ag's filled d levels too high, so such a compound's gap is typically 1 to 2 eV too narrow, and can close."], "values": {"magnetic_order": "none", "kind_of_order_is_decided_in_this_method": true, "net_moment_μB_per_formula_unit": 0.0}, "structure": {"cell": {"a": 7.08, "c": 7.847}, "sites": [["Ag", "2a", 0, 0, 0], ["Ag", "8g", 0.1178, 0.2703, 0.6039], ["Au", "2c", 0, 0.5, 0.25], ["F", "8g", 0.0248, 0.224, 0.2594], ["F", "8g", 0.1128, 0.3146, 0.9223]], "relaxed_in": "r²SCAN", "starting_structure": "a calculated one from the Alexandria database"}, "ground_state": {"method": "r²SCAN", "program": "dft", "energy_above_hull_meV_per_atom": 45}, "notes_on_the_results": {"notes": ["No lower state came from starting with parallel or opposed spins."]}}